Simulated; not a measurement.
{"material": "amorphous SiO₂/largely crystalline HfO₂ with an oxide layer of 75% Dy and 25% Sn", "family": "dipole layers between amorphous silica and largely crystalline hafnia", "design": {"dopant": "Dy", "codopant": "Sn", "share": 25}, "added_cations_1e14_per_cm2": {"Dy": 5.44, "Sn": 1.81}, "method": "Learned potentials made this structure. NEP89 quenched the two films, and PET-MAD relaxed them, and then, with every mass set to 25 u, melted the middle of the stack at 5000 K, held it at 3200 K for 4.5 ps, cooled it to 1400 K in 9 ps and then to 100 K, and relaxed it. r²SCAN in our DFT code at 500 eV (PAW, Γ point, dipole correction) then relaxed it for up to 12 steps, towards 0.12 eV/Å. Atoms tagged 0 stayed where the potentials put them, and those tagged 2 moved as one body. The undoped stacks' and crystalline oxides' values were calculated beforehand in our DFT code, with the same PAW files. A threshold shift is the vacuum step of a blank, which is the same stack with a layer of HfO₂, less this stack's. The learned potential is poor for open 4f shells, so it melted Y in place of Dy, and only the DFT relaxation tells the two apart. There Dy is trivalent, with its 4f electrons held in the core, so their levels are left out of the gap.", "check_against_measurements": {"summary": "This method missed its check against measured shifts twice. At first, against the stack with no layer, only three of La, Al, Y, Mg and Sc had the right sign, where four were asked. The blank was brought in after that, and Ti, Ta, Sr and three lanthanides were tried, the last with Y standing in for them in the melt. Differences between layers were then 0.32 V off (root mean square), where 0.25 was allowed and predicting no change gives 0.44. Against the blank, ten of the 11 shifts were too negative, and two of the three measured as positive weren't reproduced. The most negative shift was about twice the largest reported for it, and for the four new elements with negative measured shifts, differences were no better than predicting none. So the check supports a large change's direction, and not its size. Most measured doses are unknown, and two values are inferred from abstracts. The other elements, and the gap, thickness and energy, are unchecked.", "properties": {"threshold shift": {"bar": "missed, with differences between layers 0.32 V off, where 0.25 was allowed and predicting no change gives 0.44, and two of three measured positive shifts not reproduced", "least_change_taken_as_resolved": "0.75 V"}}}, "limits": "There is no silicon channel, gate metal or fixed charge, and the layer was put at the interface by hand. The potentials have no explicit long-range electrostatics. PET-MAD's energies favour large dipoles more than r²SCAN's do, so it probably exaggerates differences between layers. The slab's free faces can set its gap. The melt's height is fixed by an assumed volume for each oxide, which the added thickness mostly repeats.", "caution": "Some of these results are doubtful; see the notes after them.", "zero_of_the_shifts": "The blank only adds HfO₂ to HfO₂, which should shift nothing, yet its vacuum step lies 0.26 ± 0.05 V from that of the stack with no layer, for an unknown cause. So the zero of these shifts is unsure by about that much, and those from the blank were mostly more negative than the measured ones. This layer's mean shift is negative from the blank and positive from the stack with no layer, so the calculation doesn't show which way it moves a threshold.", "cells": 123, "threshold_shift_V": {"mean": -0.245, "standard_error": 0.073}, "added_thickness_angstrom": {"mean": 2.592, "standard_error": 0.022}, "slab_gap_r2SCAN_plus_HSE06_opening_eV": {"mean": 4.362, "standard_error": 0.07}, "energy_per_cation_from_crystalline_oxide_eV": {"mean": 0.143, "standard_error": 0.032}, "single_cells_shifts_V": [0.42, 0.72, -0.63, -1.26, -0.26, 1.07, -0.2, 0.38, -0.77, -0.57, -1.41, -0.88, -0.24, -3.62, 1.04, 1.04, 0.06, -1.07, 0.81, -1.12, -0.31, -1.13, 0.01, 0.38, -0.16, -1.11, -0.77, -0.44, -0.09, 0.34, -0.15, -0.21, 0.27, -0.27, 0.98, 1.51, -1.76, -0.22, 0.51, 1.22, -0.61, -0.42, -0.36, 0.13, 0.48, 1.64, 0.39, -0.61, -0.19, 0.01, -1.51, 0.09, -0.3, 0.03, -0.13, -0.58, -0.51, -0.64, 0.1, -1.18, -0.5, 0.39, 0.24, -0.55, -1.31, -0.78, -0.54, -0.56, 0.88, 1.32, 0.62, -0.97, -0.92, -0.23, -0.75, -1.3, -0.06, -0.62, -0.84, 0.28, -0.67, -0.33, -0.73, 0.78, 0.43, -1.53, -0.78, 0.72, -0.83, -0.01, -0.31, 0.54, -0.73, -1.83, -0.74, -0.44, -1.02, -1.24, -1.71, 0.34, -0.4, 0.95, 0.34, 0.08, 0.29, 0.48, -1.82, 0.93, -0.52, 0.32, -0.51, 0.02, -0.64, 0.08, 0.04, -2.09, -0.15, -0.03, 0.3, 0.11, -0.25, 0.45, 0.21], "report": "Means over 123 cells, each ± its standard error. Learned potentials melted, quenched and relaxed them, and r²SCAN relaxed their middles further.\nLeft out: 3 because the gap was under 0.2 eV; 2 because an atom of the melt reached an outer face.\nThreshold shift from the blank: −0.24 ± 0.07 V. Single cells scatter by 0.81 V, with quartiles of −0.73, −0.23 and +0.31 V.\nThat is a dipole of −0.09 ± 0.03 D for each added cation, counted positive where the hafnia's side is positive.\nFrom the stack with no layer, the shift would be +0.01 ± 0.08 V. The check against measurements didn't settle which zero is better. The two zeros give opposite signs here.\nFormal ionic charges on the same atoms, with no electronic screening, would give −0.76 ± 0.35 V from the blank.\nIn 4 of the cells, HSE06 at fixed atoms moves the shift by +0.00 ± 0.02 V. That isn't included.\nMeasured with Dy alone, in other stacks: about −0.25 V from a 1 nm cap, of which an unknown share reached the interface (Van Elshocht et al., Journal of Vacuum Science and Technology B 27, 209, 2009).\nNo measured shift was compared for Sn.\nDy: effective coordination number 5.3, with Dy–O bonds of 2.26 Å. Of its oxygens, 43% also bind Si and 58% Hf. Its depths have a standard deviation of 1.9 Å.\nSn: effective coordination number 4.8, with Sn–O bonds of 2.02 Å. Of its oxygens, 37% also bind Si and 50% Hf. Its depths have a standard deviation of 1.9 Å.\nAgainst the stack with no layer, Si–O–Si bridges change by −2.4 ± 0.2 a cell, and oxygens on just one Si by +5.0 ± 0.4. Against the blank, whose HfO₂ itself opens about two bridges, they change by −0.4 ± 0.2 and +1.0 ± 0.4.\nCells with an O–O bond: 2.\nThickness added to the stack with no layer: +2.59 ± 0.02 Å. The melt was held 2.73 Å taller, by an assumed 37.6 Å³ for each added cation with its oxygen, so this thickness mostly repeats an input.\nGap of the whole slab: 4.36 ± 0.07 eV, against 5.09 in the blank. It is r²SCAN's mean of 3.27 eV, plus the 1.09 eV that HSE06 adds in 4 of the cells.\nIn r²SCAN the highest filled state lies 95% on O, with 23% in the two unmelted outer layers. In r²SCAN the lowest empty state lies 56% on O, 26% on Sn, 12% on Hf, with 11% in the two unmelted outer layers. A state's shares are as our DFT code divides it among the atoms, and another division would give other shares.\nEnergy to take in a cation from Dy₂O₃ (space group 206, relaxed in r²SCAN in VASP) and SnO₂ (space group 136, relaxed in r²SCAN in VASP): +0.14 ± 0.03 eV. It includes what the fast quench leaves in the glass.\nThe learned potential is poor for open 4f shells, so it melted Y in place of Dy, and only the DFT relaxation tells the two apart. There Dy is trivalent, with its 4f electrons held in the core, so their levels are left out of the gap.\nr²SCAN's root mean square force on the melted atoms was 0.21 eV/Å before it relaxed them. The largest force left in a cell has a median of 0.10 eV/Å, and is at most 2.96.", "notes_on_the_results": {"known_limit": "Where our DFT code holds a lanthanide's 4f shell in the core, it uses pslibrary's PAW files with an added f projector. That projector was set by agreement with VASP, so a repeat in VASP isn't wholly independent. "}, "run_times": ["melt and quench of 2 cells with the learned potential PET-MAD, 64 runs (165 atoms): 2,145 to 5,283 s each on 4 vCPUs (AMD EPYC, Intel Xeon).", "r²SCAN relaxation in our DFT code, 126 runs (165 atoms): 118 to 1,327 s each on 16 vCPUs (AMD EPYC, Intel Xeon).", "HSE06 single point in our DFT code, 4 runs (165 atoms): 868 to 1,175 s each on 16 vCPUs (AMD EPYC, Intel Xeon)."]}